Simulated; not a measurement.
{"subject": "Segregation of Mo to the coincidence interface of Cu(111) with N-terminated wurtzite AlN(000-1)", "series": ["Guests at the coincidence interface of Cu(111) with N-terminated wurtzite AlN(000-1), in which the guest changes", "Mo at the interfaces of Cu (fcc), in which the other material or the faces that meet changes"], "method": "Plane-wave PAW r²SCAN, at a cutoff of 510 eV, with no spin–orbit coupling, zero-point energy or entropy. The periodic cell has 160 sites and one guest for every 0.72 nm² of the interface, 9.1 Å from its images. Its size is fixed, and its second interface, whose atoms are held, is 14.5 Å away across the Cu. The learned potential PET-MAD proposed forms at the interface from 24 starts. r²SCAN relaxed 8 of those forms, mostly the likeliest to be lowest. The perfect crystal, in a cell of 108 sites, was searched likewise. The starts had the guest both on sites and in holes, and an atom that it replaces goes to the perfect crystal. A guest beside a vacancy wasn't tried, and a large one may lie lower there. Nor was it tried on the sites of the AlN or inside that, where it may lie lower. Relaxations ran to 0.015 eV/Å, looser than the program's default, on 6 k-points with a Gaussian smearing of 0.25 eV. Each energy is a single point on 34 k-points, at a smearing of 0.15 eV, with a search for lower electronic states, extrapolated to no smearing. In those the program solves a few k-points and interpolates to the rest, which isn't its default, and the search's trials take a coarser mesh. The other cells' meshes are about as dense. The other methods are such single points on r²SCAN's lowest structures, scaled to their own volume of Cu: PBEsol (480 eV, lengths × 0.9964) and RPBE (480 eV, lengths × 1.0269). Neighbours are an element's atoms up to 1.25 times as far as its nearest. A segregation energy is a form's energy less that of the guest's lowest form in the perfect crystal, so a negative one means that the interface binds it. Whether the guest would dissolve or precipitate isn't tested.", "known_errors": "In our tests on 6 cases at interfaces, twice the area moved the lowest segregation energy by 0.04 eV on average (8% of the mean size, and at most 0.11 eV), and the change in the work of separation by 0.07 eV on average (8% of the mean size, and at most 0.18 eV). Harder searches on other potentials found a form over 0.05 eV lower, in the bulk or at the interface, in none of 20 random cases, and on the faces in 4 of 20. None of those tests had a compound wire or SiO2. ", "lab_check": "Too few measurements could be compared to pass or fail our segregation energies at interfaces. Against the only one, a loosely measured enthalpy at Al's interface with Al₂O₃, r²SCAN bound the guest too weakly, by 57% of the measured size.", "clean_interface": {"method": "r²SCAN", "surface_cells_of_wire_and_partner": [13, 9], "angle_between_their_shortest_lattice_vectors_deg": 13.9, "wire_strain_percent": 0, "partner_principal_strains_percent": [-2.2, -2.2], "wire_thickness_A": 14.5, "partner_thickness_A": 10.3, "wire_atoms_in_a_full_layer": 13, "wire_atoms_added_at_the_interface": -3, "wires_outer_layers": [{"atoms": 10, "spacing_from_the_partners_first_layer_A": 1.85}], "pairs_across_the_interface": {"Cu-Al": {"shortest_A": 2.76, "within_3.04_A": {"pairs_per_nm2": 25.0, "mean_A": 2.9}}, "Cu-N": {"shortest_A": 1.92, "within_2.44_A": {"pairs_per_nm2": 16.7, "mean_A": 2.06}}}, "work_of_separation_J_m2": 4.02, "parted_face": "The faces keep the interface's own arrangement or number of atoms, so they aren't both perfect.", "work_of_adhesion_against_a_perfect_face_J_m2": 3.29, "work_of_parting_one_layer_within_the_wire_J_m2": 3.4, "found_by": "learned potentials' searches over translations and the number of the wire's atoms, with the lowest forms relaxed in r²SCAN. The orientation and termination were chosen, and the interface was kept sharp."}, "in_the_perfect_crystal": [{"form": "in place of Cu", "r²SCAN": {"site_without_the_guest": {"neighbours": "12 Cu at a mean 2.53 Å", "Voronoi_volume_A3": 11.4}, "guest_to_neighbours_A": {"Cu": [2.57, 2.57, 2.57, 2.57, 2.57, 2.57, 2.57, 2.57, 2.57, 2.57, 2.57, 2.57]}, "guest_Voronoi_volume_A3": 12.0, "largest_move_of_the_host_A": 0.05, "guest_Bader_charge_e": 0.55, "guest_Hirshfeld_moment_muB": 0.0}, "PBEsol": {"guest_Hirshfeld_moment_muB": 0.0}, "RPBE": {"guest_Hirshfeld_moment_muB": 0.0}}], "at_the_interface": [{"form": "in place of Cu, 0.8 Å from the plane", "such_places_per_nm2": 1.39, "r²SCAN": {"site_without_the_guest": {"neighbours": "3 N at a mean 2.41 Å, 6 Cu at a mean 2.50 Å and 3 Al at a mean 2.88 Å", "Voronoi_volume_A3": 13.0}, "guest_to_neighbours_A": {"N": [2.24, 2.24, 2.24], "Cu": [2.55, 2.56, 2.56, 2.71, 2.72, 2.72], "Al": [2.83, 2.83, 2.83]}, "guest_Voronoi_volume_A3": 13.2, "guest_Bader_charge_e": 1.16, "guest_Hirshfeld_moment_muB": 1.81}, "PBEsol": {"guest_Hirshfeld_moment_muB": 1.27}, "RPBE": {"guest_Hirshfeld_moment_muB": 1.78}}, {"form": "interstitial, 0.6 Å from the plane", "such_places_per_nm2": 1.39, "r²SCAN": {"nearest_site_of_the_clean_cell_A": 1.6, "guest_to_neighbours_A": {"N": [2.28, 2.28, 2.28], "Cu": [2.52, 2.52, 2.52, 2.72, 2.72, 2.72, 2.84, 2.84, 2.85], "Al": [2.85, 2.85, 2.85]}, "guest_Voronoi_volume_A3": 11.9, "largest_move_of_the_host_A": 1.18, "guest_Bader_charge_e": 1.07, "guest_Hirshfeld_moment_muB": 1.55, "segregation_energy_eV": -0.76}}, {"form": "in place of Cu, 0.7 Å from the plane", "such_places_per_nm2": 4.17, "r²SCAN": {"site_without_the_guest": {"neighbours": "1 N at a mean 1.98 Å and 7 Cu at a mean 2.54 Å", "Voronoi_volume_A3": 12.8}, "guest_to_neighbours_A": {"N": [2.14, 2.31, 2.4], "Cu": [2.53, 2.6, 2.61, 2.69, 2.71, 2.81, 2.91], "Al": [2.77, 2.86, 2.97]}, "guest_Voronoi_volume_A3": 13.0, "largest_move_of_the_host_A": 0.37, "guest_Bader_charge_e": 1.13, "guest_Hirshfeld_moment_muB": 1.81, "segregation_energy_eV": -0.72}}, {"form": "interstitial, 0.7 Å from the plane", "such_places_per_nm2": 4.17, "r²SCAN": {"nearest_site_of_the_clean_cell_A": 1.64, "guest_to_neighbours_A": {"N": [2.21, 2.23, 2.45], "Cu": [2.51, 2.53, 2.64, 2.64, 2.66, 2.74, 2.77, 2.84], "Al": [2.75, 2.91, 2.94]}, "guest_Voronoi_volume_A3": 12.3, "largest_move_of_the_host_A": 0.91, "guest_Bader_charge_e": 1.07, "guest_Hirshfeld_moment_muB": 1.68}}, {"form": "in place of Cu, 0.9 Å from the plane", "such_places_per_nm2": 4.17, "r²SCAN": {"site_without_the_guest": {"neighbours": "1 N at a mean 1.93 Å and 8 Cu at a mean 2.63 Å", "Voronoi_volume_A3": 13.0}, "guest_to_neighbours_A": {"N": [1.92], "Cu": [2.51, 2.54, 2.55, 2.65, 2.67, 2.69, 2.74, 2.76, 3.02]}, "guest_Voronoi_volume_A3": 12.7, "largest_move_of_the_host_A": 0.28, "guest_Bader_charge_e": 0.95, "segregation_energy_eV": -0.51}}, {"form": "in place of Cu, 1.0 Å from the plane (the roomiest site)", "such_places_per_nm2": 4.17, "r²SCAN": {"site_without_the_guest": {"neighbours": "1 N at a mean 1.92 Å and 7 Cu at a mean 2.64 Å", "Voronoi_volume_A3": 14.1}, "guest_to_neighbours_A": {"N": [1.97], "Cu": [2.47, 2.58, 2.59, 2.64, 2.67, 2.79, 2.81]}, "guest_Voronoi_volume_A3": 14.3, "largest_move_of_the_host_A": 0.19, "guest_Bader_charge_e": 0.95, "guest_Hirshfeld_moment_muB": 1.85, "segregation_energy_eV": -0.38}}, {"form": "in place of Cu, 2.9 Å from the plane (the tightest site)", "such_places_per_nm2": 1.39, "r²SCAN": {"site_without_the_guest": {"neighbours": "12 Cu at a mean 2.52 Å", "Voronoi_volume_A3": 11.3}, "guest_to_neighbours_A": {"Cu": [2.54, 2.54, 2.54, 2.56, 2.56, 2.57, 2.57, 2.57, 2.57, 2.59, 2.59, 2.6]}, "guest_Voronoi_volume_A3": 12.0, "largest_move_of_the_host_A": 0.07, "guest_Bader_charge_e": 0.56, "guest_Hirshfeld_moment_muB": 0.0, "segregation_energy_eV": -0.37}}], "cohesion": {"method": "The cell is parted between its two materials by 13 Å of vacuum, with a dipole correction, and relaxed. The change in the work of separation is the guest's energy on the faces less that in its lowest form at the interface (Rice and Wang's measure), so a positive one strengthens it and a negative one embrittles it. This is ideal brittle parting, with no plasticity, and it matters only as far as the guest gathers there. r²SCAN relaxed 7 of the potential's forms on the faces. Some places that would also draw an added Cu atom out of the perfect crystal aren't counted for an added guest. The two materials stay joined at the cell's second interface.", "lab_check": "This sort missed its lab check, of the sign of a guest's effect on adhesion. With the guest in the lowest form that counted on either face, r²SCAN (in some cases r²SCAN+rVV10) had the right sign in 12 of 13 cases where it lowers a measured adhesion, and in 6 of 11 where it raises one (3 of 11 before we found values on oxides' faces unsound, and stopped counting them). With the guest kept on the wire's face those were 9 of 13 and 9 of 11. Most of the measurements are loose, and a bare face can be far more reactive than a real one.", "doubts": ["Some of these results are doubtful; see the notes after them."], "with_the_guest_on_the_face_of_the_wire": {"form": "in place of Cu, 1.9 Å beneath the outermost plane of the face of Cu", "r²SCAN": {"site_without_the_guest": {"neighbours": "12 Cu at a mean 2.51 Å", "Voronoi_volume_A3": 11.1}, "guest_to_neighbours_A": {"Cu": [2.5, 2.5, 2.51, 2.56, 2.56, 2.56, 2.56, 2.56, 2.56, 2.61, 2.61, 2.61]}, "guest_Voronoi_volume_A3": 11.8, "largest_move_of_the_host_A": 0.14, "guest_Bader_charge_e": 0.6, "guest_Hirshfeld_moment_muB": 0.0, "change_in_work_function_eV": -0.02, "segregation_energy_eV": -0.41}, "PBEsol": {"guest_Hirshfeld_moment_muB": 0.0}, "RPBE": {"guest_Hirshfeld_moment_muB": 0.0}}, "with_the_guest_on_the_face_of_the_other_material": {"form": "1.0 Å beyond the outermost plane of the face of AlN, with one Cu site left empty on the other face", "r²SCAN": {"site_without_the_guest": {"neighbours": "7 Cu at a mean 2.54 Å"}, "guest_to_neighbours_A": {"N": [1.85, 1.85, 1.85]}, "largest_move_of_the_host_A": 0.56, "guest_Bader_charge_e": 1.81, "guest_Hirshfeld_moment_muB": 0.82, "change_in_work_function_eV": -0.44}, "PBEsol": {"guest_Hirshfeld_moment_muB": 0.8}, "RPBE": {"guest_Hirshfeld_moment_muB": 0.86}}, "notes_on_the_results": {"doubts": ["Relaxed again without the guest, the host of the form on the AlN ends in another form, 0.58 eV below the clean parted cell in r²SCAN. The guest's energies there count from that host. If it takes that form only once the guest has gone, they're too high by as much.", "In r²SCAN, PBEsol and RPBE, on the faces, the cell without the guest is magnetic, and the guest can change its moments.", "The clean Cu parts more easily within itself, so this isn't where the joint would break, and its own atoms may also gain by staying on the other face.", "So its faces are metastable, and the value of a guest that disturbs them is unsure by up to about 1.5 eV."]}}, "structure": {"about": "The lowest form at the interface, relaxed in r²SCAN, in Å, from the guest outwards. The interface is normal to z.", "cell": [[8.849, 2.19, 0.0], [-6.321, 6.569, 0.0], [0.0, 0.0, 24.717]], "atoms": "Mo 0.00 0.00 0.00; N 0.44 -1.62 1.48; N -1.62 0.43 1.48; N 1.18 1.19 1.48; Cu 1.28 2.18 -0.35; Cu -2.53 0.02 -0.35; Cu 1.24 -2.20 -0.35; Cu 1.28 0.68 -2.29; Cu -1.24 0.76 -2.29; Cu -0.05 -1.46 -2.29; Al -1.28 -1.28 2.18; Al 1.75 -0.47 2.18; Al -0.47 1.75 2.18; Cu 3.59 -0.88 -0.34; Cu -2.56 -2.67 -0.34; Cu -1.03 3.55 -0.34; Cu 0.05 2.90 -2.36; Cu 2.49 -1.50 -2.36; Cu -2.55 -1.42 -2.36; N -2.52 -2.45 1.59; N 3.38 -0.96 1.59; N -0.86 3.41 1.59; Al 0.85 -3.39 2.11; Al -3.36 0.97 2.11; Al 2.52 2.43 2.11; Cu -3.74 2.31 -0.34; N -1.25 -1.22 4.05; N 1.69 -0.47 4.05; N -0.43 1.70 4.05; Cu 3.79 0.68 -2.32; Cu -2.49 2.94 -2.32; Cu -1.31 -3.63 -2.32; Cu 2.55 2.89 -2.34; Cu -3.79 0.76 -2.34; Cu 1.23 -3.67 -2.34; Cu 1.25 -0.74 -4.39; Cu 0.00 1.45 -4.39; Cu -1.27 -0.72 -4.39; N -3.78 2.68 1.57; N -4.64 -0.25 1.57; Al 0.43 -1.70 4.66; Al -1.69 0.48 4.66; Cu -4.97 -0.11 -0.34; Al 1.26 1.23 4.66; Al 3.79 -2.66 2.13; Al 4.65 0.24 2.13; Cu 2.52 1.45 -4.40; Cu -0.01 -2.92 -4.39; Cu -2.53 1.46 -4.40; N 0.84 -3.39 4.02; N -3.35 0.97 4.02; N 2.52 2.43 4.02; Cu 5.05 -1.46 -2.29; Al -2.53 -2.44 4.65; Al 3.38 -0.97 4.65; Al -0.85 3.41 4.65; Cu 3.78 -0.74 -4.39; Cu -1.26 3.65 -4.39; Cu -2.54 -2.91 -4.39; Cu 1.27 3.66 -4.41; Cu 2.53 -2.94 -4.41; Cu -3.81 -0.73 -4.41; N 3.79 -2.67 4.05; N 4.64 0.25 4.05; Cu 0.00 0.00 -6.45; Al -3.79 2.68 4.63; Al -4.64 -0.24 4.63; N 0.43 -1.70 6.56; N -1.68 0.49 6.56; N 1.26 1.22 6.56; Cu -6.46 2.17 -0.34; Cu -5.06 1.46 -4.41; Cu 1.27 -2.18 -6.45; Cu 1.26 2.19 -6.45; Cu -2.53 0.00 -6.45; Cu 2.53 0.00 -6.45; Cu -1.27 -2.19 -6.45; Cu -1.27 2.19 -6.45; N -6.74 1.96 1.57; Al 6.73 -1.96 2.13; Al -1.26 -1.22 7.16; Al 1.69 -0.48 7.16; Al -0.42 1.71 7.16; N -2.52 -2.43 6.55; N 3.37 -0.96 6.55; N -0.84 3.41 6.55; Cu 3.80 -2.19 -6.46; Cu -3.79 2.19 -6.46; Al 0.84 -3.40 7.16; Al -3.37 0.98 7.16; Al 2.53 2.44 7.16; N -4.63 -0.23 6.54; N -3.79 2.68 6.54; N 6.74 -1.95 4.05; Cu 5.05 0.00 -6.46; Cu -5.06 0.00 -6.46; Al -6.74 1.95 4.63; Al 3.79 -2.67 7.15; Al 4.64 0.25 7.15; Cu -1.26 0.73 -8.50; Cu 0.00 -1.46 -8.50; Cu 1.26 0.73 -8.50; Cu 2.53 -1.45 -8.52; Cu -2.52 -1.47 -8.52; Cu -0.01 2.92 -8.52; N -1.26 -1.21 9.06; N 1.69 -0.48 9.06; N -0.42 1.71 9.06; Cu 6.31 -2.19 -6.46; Cu -6.32 2.19 -6.46; Cu 1.26 -3.64 -8.50; Cu -3.78 0.73 -8.50; Cu 2.52 2.92 -8.50; Cu 3.79 0.72 -8.52; Cu -2.52 2.93 -8.52; Cu -1.27 -3.65 -8.52; N -6.74 1.95 6.54; N 0.83 -3.40 9.07; N -3.36 0.99 9.07; N 2.53 2.43 9.07; Al 0.42 -1.69 9.71; Al -1.67 0.50 9.71; Al 1.26 1.21 9.71; Al 6.74 -1.95 7.15; Cu 5.06 -1.46 -8.55; N 3.79 -2.66 9.06; N 4.65 0.25 9.06; Al -2.52 -2.44 9.70; Al 3.38 -0.96 9.70; Al -0.85 3.41 9.70; Cu -1.26 -0.72 -10.57; Cu 1.26 -0.72 -10.57; Cu 0.00 1.46 -10.57; Al -4.62 -0.24 9.69; Al -3.79 2.70 9.69; Cu 0.00 -2.90 -10.55; Cu -2.51 1.45 -10.55; Cu 2.51 1.45 -10.55; Cu -3.79 -0.74 -10.56; Cu 2.54 -2.91 -10.56; Cu 1.26 3.66 -10.56; Cu -2.53 -2.91 -10.61; Cu 3.79 -0.73 -10.61; Cu -1.25 3.65 -10.61; N 6.74 -1.95 9.06; Cu -5.05 1.46 -10.52; Al -6.75 1.94 9.69; Cu 0.00 0.01 12.02; Cu -1.24 -2.18 12.04; Cu 2.52 0.02 12.04; Cu -1.27 2.18 12.04; Cu 1.29 -2.19 12.09; Cu -2.54 -0.01 12.09; Cu 1.26 2.22 12.09; Cu 3.80 -2.21 12.00; Cu -3.79 2.18 12.15; Cu 5.04 0.01 12.00; Cu -5.07 0.01 12.15; Cu 6.34 -2.17 12.00; Cu -6.30 2.20 12.15"}, "run_times": ["relaxations with the learned potential PET-MAD, which propose the guest's sites, 3 runs (108 to 160 atoms): 74 to 506 s each on 16 vCPUs (AMD EPYC, Intel Xeon).", "r²SCAN relaxation, 8 runs (108 to 160 atoms): 95 to 853 s each on 8 vCPUs (AMD EPYC, AMD EPYC 9755).", "r²SCAN relaxation, in which at least one calculation stopped for want of memory: 1,822 s on 8 vCPUs (Intel Xeon).", "r²SCAN relaxation, 9 runs (109 to 161 atoms): 374 to 1,038 s each on 16 vCPUs (AMD EPYC, AMD EPYC 9755, Intel Xeon, Intel Xeon 6975P-C).", "r²SCAN single point, with a search for lower electronic states, in the DFT code, 2 runs (108 to 160 atoms): 36 to 134 s each on one H200.", "r²SCAN single point, with a search for lower electronic states, in the DFT code, 12 runs (108 to 161 atoms): 36 to 175 s each on one H100.", "PBEsol stresses of the perfect crystal, for its lattice, in the DFT code (1 atoms): 4 s on 16 vCPUs (AMD EPYC).", "PBEsol single point, with a search for lower electronic states, in the DFT code, 5 runs (108 to 160 atoms): 27 to 103 s each on one H100.", "PBEsol single point, with a search for lower electronic states, in the DFT code, 3 runs (108 to 160 atoms): 22 to 120 s each on one H200.", "RPBE stresses of the perfect crystal, for its lattice, in the DFT code (1 atoms): 5 s on 16 vCPUs (AMD EPYC).", "RPBE single point, with a search for lower electronic states, in the DFT code, 6 runs (108 to 160 atoms): 29 to 124 s each on one H100.", "r²SCAN single point, with a search for lower electronic states, in the DFT code (160 atoms): 680 s on 16 vCPUs (AMD EPYC).", "RPBE single point, with a search for lower electronic states, in the DFT code, 2 runs (160 atoms): 37 to 138 s each on one H200.", "r²SCAN relaxation (160 atoms): 32 s on one H200.", "r²SCAN relaxation, 12 runs (160 to 161 atoms): 43 to 106 s each on one H100."]}